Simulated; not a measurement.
{"formula": "Ge4Se3S", "space_group": "Pmn2_1", "property": "Seebeck coefficient against doping and temperature", "of": {"carriers": "holes"}, "method": {"name": "Boltzmann equation at a constant relaxation time, on r²SCAN's bands with spin–orbit coupling", "program": "The DFT code and BoltzTraP2 26.3.1", "known_error": "In our tests on 18 doped crystals with gaps under 1 eV in r²SCAN, it missed 76 measured coefficients by 24 μV/K in the median, and nine in ten by under 100. Our checks add no k-points between the lines that a note describes, so a value can occasionally be off by several times what they show, above all where many bands cross near an edge, as in a supercell."}, "notes": ["Each mass is that of one parabolic band with as many holes and the same conductivity or Seebeck coefficient. Those are of the holes alone, and count the undoped crystal's own among them.", "The values without an axis are for grains of all orientations side by side.", "While one sign of carrier conducts, the coefficient depends on how the relaxation time changes with energy, and not on its length. The second set of values has scattering in proportion to the density of states, which in doped crystals missed measurements by more, nearly always falling short, and sometimes had the wrong sign.", "Doping only moves the Fermi level in the static crystal's bands, which is crude at 10²¹ per cm³. Phonon drag and polarons are left out, and whether the crystal can be so doped or so heated isn't calculated."], "caution": "Some of these results are doubtful; see the notes after them.", "values": {"net_doping_per_cm3": [1e+18, 1e+19, 1e+20, 1e+21], "seebeck_coefficient_microvolt_per_K": {"300 K": [540, 344, 161, 58], "600 K": [636, 439, 247, 104], "900 K": [456, 498, 308, 141]}, "seebeck_coefficient_with_scattering_by_density_of_states_microvolt_per_K": {"300 K": [464, 273, 118, 9], "600 K": [572, 375, 188, 40], "900 K": [380, 426, 236, 73]}, "seebeck_coefficient_by_axis_microvolt_per_K": {"a": {"300 K": [542, 345, 161, 62], "600 K": [640, 443, 251, 112], "900 K": [541, 506, 315, 149]}, "b": {"300 K": [536, 340, 156, 37], "600 K": [619, 421, 227, 70], "900 K": [427, 467, 276, 105]}, "c": {"300 K": [null, null, null, 91], "600 K": [null, null, null, 135], "900 K": [null, 539, 361, 167]}}, "conductivity_over_relaxation_time_1e18_per_ohm_m_s": {"300 K": [0.075, 0.75, 7.2, 58], "600 K": [0.067, 0.67, 6.5, 57], "900 K": [0.09, 0.61, 6.0, 53]}, "conductivity_over_relaxation_time_by_axis_1e18_per_ohm_m_s": {"a": {"300 K": [0.14, 1.4, 13, 110], "600 K": [0.12, 1.2, 12, 110], "900 K": [0.16, 1.2, 12, 110]}, "b": {"300 K": [0.078, 0.77, 7.3, 46], "600 K": [0.065, 0.64, 6.2, 42], "900 K": [0.077, 0.53, 5.0, 37]}, "c": {"300 K": [null, null, null, 18], "600 K": [null, null, null, 17], "900 K": [null, 0.14, 1.4, 16]}}, "undoped_seebeck_coefficient_microvolt_per_K": {"600 K": null, "900 K": null}, "undoped_seebeck_coefficient_with_scattering_by_density_of_states_microvolt_per_K": {"600 K": null, "900 K": null}, "undoped_seebeck_coefficient_by_axis_microvolt_per_K": {"a": {"600 K": 330, "900 K": 234}, "b": {"600 K": 205, "900 K": 24}, "c": {"600 K": null, "900 K": null}}, "undoped_conductivity_over_relaxation_time_1e18_per_ohm_m_s": {"600 K": 0.0016, "900 K": 0.064}, "undoped_conductivity_over_relaxation_time_by_axis_1e18_per_ohm_m_s": {"a": {"600 K": 0.0024, "900 K": 0.1}, "b": {"600 K": 0.0014, "900 K": 0.055}, "c": {"600 K": null, "900 K": null}}, "undoped_carriers_of_each_sign_per_cm3": {"600 K": 1.3e+16, "900 K": 5.7e+17}, "fermi_level_below_the_valence_band_top_eV": {"300 K": [-0.09, -0.03, 0.05, 0.23], "600 K": [-0.25, -0.13, 0.0, 0.21], "900 K": [-0.41, -0.25, -0.06, 0.18]}, "conductivity_mass_in_electron_masses": {"300 K": [0.38, 0.38, 0.39, 0.48], "600 K": [0.42, 0.42, 0.43, 0.5], "900 K": [0.46, 0.46, 0.47, 0.53]}, "seebeck_mass_in_electron_masses": {"300 K": [1.4, 1.4, 1.5, 2.0], "600 K": [1.5, 1.5, 1.5, 1.9], "900 K": [1.6, 1.7, 1.7, 1.9]}, "highest_power_factor_over_relaxation_time_1e10_W_per_m_K2_s": {"300 K": 20, "600 K": 61, "900 K": 110}, "doping_at_that_power_factor_per_cm3": {"300 K": 1e+21, "600 K": 1e+21, "900 K": 1e+21}, "seebeck_coefficient_at_that_power_factor_microvolt_per_K": {"300 K": 58, "600 K": 104, "900 K": 141}, "with_a_coefficient_of_at_least_100_microvolt_per_K": {"highest_power_factor_over_relaxation_time_1e10_W_per_m_K2_s": {"300 K": 19}, "doping_at_that_power_factor_per_cm3": {"300 K": 1e+20}, "seebeck_coefficient_at_that_power_factor_microvolt_per_K": {"300 K": 150}}, "gap_of_these_bands_eV": 0.92}, "structure": {"cell": {"a": 11.241, "b": 5.733, "c": 5.728}, "sites": [["Ge", "2a", 0, 0.2075, 0], ["Ge", "2a", 0, 0.7789, 0.5245], ["Ge", "4b", 0.2488, 0.7232, 0.0049], ["Se", "2a", 0, 0.2253, 0.4562], ["Se", "4b", 0.2499, 0.2704, 0.9542], ["S", "2a", 0, 0.7882, 0.9498]], "relaxed_in": "r²SCAN", "starting_structure": "a calculated one from the Alexandria database"}, "ground_state": {"method": "r²SCAN", "program": "dft", "energy_above_hull_meV_per_atom": 94, "magnetic_order": "none"}, "notes_on_the_results": {"notes": ["The undoped crystal's own electrons and holes change the coefficient by 10 μV/K or more up to 10¹⁸ per cm³ at 900 K, and the second set's often at heavier doping and lower temperature too. Those values hang on the gap, and on giving electrons and holes the same relaxation time. r²SCAN usually makes a gap too narrow. HSE06 gives these bands a gap of 1.12 eV.", "The bands have a gap of 0.92 eV, against a gap of 0.97 eV without spin–orbit coupling.", "Within 0.3 eV of their top, the valence bands have maxima at a point near k = (0.03, 0.5, 0.29) (2 valleys), at a point near k = (0.17, 0.43, 0) (4 valleys, with one spin, 0.02 eV lower), at the zone-boundary point k = (0, 0.5, 0.5) (one valley, shared by 2 bands, 0.13 eV lower) and at Γ (one valley, 0.28 eV lower). Here k is in the reciprocal axes of the conventional cell. Valleys with a barrier of under 15 meV between them count as one. Where the coupling parts the spins, a valley that is named for a point may lie beside it. Where two bands cross, the interpolation can make the crossing look like a valley.", "The sums count the calculated bands' states within 1.2 eV of the band edges, with BoltzTraP2's limit on the Fermi function's argument (fd._FD_XMAX) set to 60. For the second set, our script finds the mean squared velocity at each energy in bins of 0.005 meV, on up to eight randomly shifted k-meshes.", "BoltzTraP2 interpolated the bands from 2,227 k-points that symmetry leaves distinct, and misses further points near the edges by about 2 meV. The crystal's lattice planes lie up to 11.2 Å apart, so each k-point near a band edge was put on a line of 16 across the zone, at right angles to those planes. As a check, the sums were repeated with lines of half as many, and with a Fourier series that is smoother from one line to the next, each time with other random shifts. That changes the given tables of Seebeck coefficients and conductivities by 5% or less, with a coefficient's size taken as at least 86 μV/K and at most 500. Any that it changes by over 5%, or doesn't give, is null, as is an axis's coefficient wherever its conductivity is. So is any mass or power factor that rests on one, or itself changes by over 10%, or whose best doping isn't settled.", "The undoped values hang on the gap, and the coefficient above all on the assumption that electrons and holes have the same relaxation time. At 600 K they hold only for a perfect crystal, since a real one's defects can outnumber so few carriers. At 300 K so few carriers cross the gap that they aren't given.", "The highest power factor is sought among the dopings of 10¹⁷ to 10²¹ per cm³ that give the coefficient the carriers' own sign, and leave the Fermi level within 0.5 eV of the gap. At 300, 600 and 900 K it is still rising at one of those limits. At 300 K its coefficient is under 100 μV/K in size, so the carriers' own conduction of heat would leave a poor thermoelectric.", "The remaining notes are on the crystal's structure and ground state.", "At its size, the gap in r²SCAN is typically 20 to 40% too narrow, by our tests, and can be under half the real one."]}, "run_times": {"this_property": ["r²SCAN+SOC single point with band energies, 16 runs (16 atoms, 24 k-points): from 63 s (bands at 27 k-points) to 27 min (bands at 163 k-points) on 16 vCPUs, summing to 1.8 h.", "BoltzTraP2, band interpolation and Boltzmann transport, 3 runs (16 atoms, 44 bands): from 59 s (1,534 irreducible k-points) to 1.8 min (2,227 irreducible k-points) on 4 vCPUs, summing to 4.3 min.", "BoltzTraP2, band interpolation and search for valleys (16 atoms, 44 bands, 604 irreducible k-points): 18 s on 4 vCPUs (AMD EPYC).", "Together these used 30 vCPU-hours."]}}